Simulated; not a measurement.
{"formula": "TmRhB4", "space_group": "Pbam", "property": "electric field gradients and quadrupole couplings", "method": {"name": "r²SCAN", "program": "our DFT code", "known_error": "In our tests on 74 crystals, 83 quadrupole couplings of various elements lay typically 10% from the measured ones, and within 25% four times in five, though small ones can be far off."}, "notes": ["The gradients are for atoms at rest. Vzz is the tensor's principal value of largest size. A coupling is the size of eQVzz/h, for the isotope's tabulated quadrupole moment Q (Stone, IAEA, INDC(NDS)-0833, 2021). A site's number counts its element's sites in the structure's order.", "In our tests on five metals of lanthanides with 4f in the core, each relaxed in both codes, our DFT code's and VASP's gradients at atoms other than the lanthanide and Pt differed by up to a quarter, and small ones and their asymmetries by more.", "Any hyperfine field from the 4f moments of Tm is left out.", "The remaining notes are on the crystal's structure and ground state.", "Tm is calculated as trivalent, with its 4f electrons held in the core, so their moment and levels are left out. Its PAW file is pslibrary's, regenerated with an added f projector that was set by agreement with VASP."], "caution": "Some of these results are doubtful; see the notes after them.", "structure": {"cell": {"a": 5.911, "b": 11.46, "c": 3.521}, "sites": [["Tm", "4g", 0.1315, 0.1488, 0], ["Rh", "4g", 0.1428, 0.4051, 0], ["B", "4h", 0.022, 0.6932, 0.5], ["B", "4h", 0.1128, 0.5473, 0.5], ["B", "4h", 0.1356, 0.9697, 0.5], ["B", "4h", 0.2088, 0.8127, 0.5]], "relaxed_in": "r²SCAN", "starting_structure": "a calculated one from the Materials Project"}, "values": {"sites": {"Tm": {"Vzz_1e21_V_per_m2": null}, "Rh": {"Vzz_1e21_V_per_m2": 2.33, "asymmetry": 0.98}, "B1": {"Vzz_1e21_V_per_m2": 0.86, "asymmetry": 0.55, "Vzz_axis": "along c", "isotope": "11B", "quadrupole_coupling_size_MHz": 0.843, "highest_NQR_line_MHz": 0.442}, "B2": {"Vzz_1e21_V_per_m2": 1.32, "asymmetry": 0.49, "Vzz_axis": "along c", "isotope": "11B", "quadrupole_coupling_size_MHz": 1.3, "highest_NQR_line_MHz": 0.673}, "B3": {"Vzz_1e21_V_per_m2": 0.91, "asymmetry": 0.78, "Vzz_axis": "along c", "isotope": "11B", "quadrupole_coupling_size_MHz": 0.889, "highest_NQR_line_MHz": 0.488}, "B4": {"Vzz_1e21_V_per_m2": -0.7, "asymmetry": 0.94, "Vzz_axis": "towards a neighbouring B", "isotope": "11B", "quadrupole_coupling_size_MHz": 0.69, "highest_NQR_line_MHz": 0.393}}}, "ground_state": {"method": "r²SCAN", "program": "our DFT code", "energy_above_hull_meV_per_atom": 0, "magnetic_order_without_4f_moments": "none"}, "notes_on_the_results": {"notes": ["In 10²¹ V/m², Vzz comes out as −3.0 (asymmetry 0.34) at Tm. That isn't given as a value, since the 4f electrons are frozen as a round shell, which leaves out their own gradient.", "By Löwdin's projections, B1's p orbital along the axis of Vzz holds 0.85 electrons, and the two across it 0.87 each on average; B2's p orbital along the axis of Vzz holds 0.81 electrons, and the two across it 0.88 each on average; B3's p orbital along the axis of Vzz holds 0.85 electrons, and the two across it 0.87 each on average. These counts move charge from anions to cations, so they compare only between sites with like neighbours, and to about 0.03 electron. In our tests an imbalance of under 0.2 electron followed the gradient poorly.", "At Rh, a coarser mesh of k-points may change the gradient by up to a quarter, or by 0.04 × 10²¹ V/m² where it is small.", "Where the asymmetry is near 1, Vzz's sign and axis say little."]}, "run_times": {"this_property": ["Our DFT code, r²SCAN single point with electric field gradients, 2 runs (24 atoms): 11 s (360 k-points) and 19 s (768 k-points) on 16 vCPUs (AMD EPYC).", "Our DFT code, r²SCAN single point (24 atoms, 360 k-points): 18 s on 16 vCPUs (AMD EPYC).", "Together these used 13 vCPU-minutes."]}}